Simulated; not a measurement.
{"formula": "Ta3Nb3B4", "space_group": "Amm2", "property": "relaxed structure and formation energy", "method": {"name": "r²SCAN", "program": "dft", "known_error": "On alloys and other crystals with few anions or none in our tests, it missed measured formation enthalpies by 0.05 eV per atom and volumes by 1.5% on average. Its competing phases and elements may have used one too. Put on one zero, their energies agreed within 0.13 meV per atom in nine of ten, but about one magnetic run in fifty ended in another state."}, "notes": ["A learned potential took the relaxation's first steps, and DFT finished it. No distortion of lower symmetry was looked for, except any that an order of spins or orbitals brings, so the crystal may be unstable against one.", "The values with spin–orbit coupling rest on a further run, with no atom moved. All the others leave it out.", "The hull is built from a list of measured and predicted phases of these elements, in the same method. Most of those were relaxed by a learned potential and then loosely by DFT, which in a few left the potential's cell as it was.", "In our tests the cohesive energies of 22 transition metals missed by 0.4 eV per atom on average, and a compound carries its elements' errors in proportion.", "The states at the Fermi level are averaged over about 0.1 eV.", "A label such as Ta1 counts that element's sites, in the structure's order.", "The formation energy is relative to bcc Ta, bcc Nb and α-rhombohedral B.", "Our list of phases has no other structure of this formula, so none was compared."], "structure": {"cell": {"a": 3.282, "b": 8.746, "c": 8.784}, "sites": [["Ta", "2a", 0, 0, 0], ["Ta", "4d", 0, 0.178, 0.3214], ["Nb", "2a", 0, 0, 0.6433], ["Nb", "4e", 0.5, 0.2492, 0.5717], ["B", "2b", 0.5, 0, 0.2142], ["B", "2b", 0.5, 0, 0.4265], ["B", "4e", 0.5, 0.1069, 0.8231]], "relaxed_in": "r²SCAN", "before_relaxation": {"source": "a calculated one from the Alexandria database", "space_group": "Amm2", "cell": {"a": 3.3, "b": 8.786, "c": 8.823}, "sites": [["Ta", "2a", 0, 0, 0], ["Ta", "4d", 0, 0.1776, 0.3219], ["Nb", "2a", 0, 0, 0.6446], ["Nb", "4e", 0.5, 0.2493, 0.5722], ["B", "2b", 0.5, 0, 0.215], ["B", "2b", 0.5, 0, 0.4266], ["B", "4e", 0.5, 0.1067, 0.8236]]}}, "values": {"formation_energy_eV_per_atom": -0.725, "energy_above_hull_meV_per_atom": 5, "cohesive_energy_eV_per_atom": 7.52, "band_gap_eV": 0.0, "states_at_fermi_level_per_eV_per_atom": 0.25, "unenhanced_sommerfeld_coefficient_mJ_per_K2_per_mol_of_atoms": 0.59, "density_g_per_cm3": 11.39, "volume_Å3_per_atom": 12.61, "magnetic_order": "none", "formation_energy_with_spin_orbit_eV_per_atom": -0.724, "band_gap_with_spin_orbit_eV": 0.0, "states_at_fermi_level_with_spin_orbit_per_eV_per_atom": 0.25, "dimensions_of_bonding": 3, "is_polar": true, "nearest_neighbours_Å": {"B–B": 1.86, "Ta–B": 2.44, "Nb–B": 2.46}, "neighbours": {"Ta1": "6 B (4 at 2.45 and 2 at 2.50 Å), 5 Nb (4 at 2.81 and 1 at 3.13 Å) and 6 Ta (4 at 3.22 and 2 at 3.28 Å)", "Ta2": "6 B (2 at 2.44, 2 at 2.45 and 2 at 2.50 Å), 6 Nb (4 at 2.81, 1 at 3.22 and 1 at 3.23 Å) and 5 Ta (1 at 3.11, 2 at 3.22 and 2 at 3.28 Å)", "Nb1": "6 B (4 at 2.46 and 2 at 2.51 Å), 6 Nb (4 at 2.80 and 2 at 3.28 Å) and 5 Ta (1 at 3.13, 2 at 3.22 and 2 at 3.23 Å)", "Nb2": "4 B (2 at 2.52 and 2 at 2.53 Å), 4 Nb (2 at 2.80 and 2 at 3.28 Å) and 6 Ta at 2.81 Å", "B1": "1 B at 1.86 Å, 6 Ta (4 at 2.45 and 2 at 2.50 Å) and 2 Nb at 2.52 Å", "B2 and B3": "1 B at 1.86 to 1.87 Å, 4 Ta at 2.44 to 2.50 Å and 4 Nb at 2.46 to 2.53 Å"}, "lowest_mixture_of_other_formulas": [{"formula": "TaNb2B2", "space_group": "P4/mbm", "share_of_atoms": 0.75, "formation_energy_eV_per_atom": -0.726, "structure_is_from": "OQMD"}, {"formula": "Ta3B2", "space_group": "P4/mbm", "share_of_atoms": 0.25, "formation_energy_eV_per_atom": -0.741, "structure_is_from": "the Materials Project"}], "energy_above_that_mixture_meV_per_atom": 5}, "notes_on_the_results": {"notes": ["The relaxed crystal is itself among the listed phases, one from Alexandria.", "No lower state came from starting with parallel spins."]}, "run_times": {"relaxation_and_ground_state": ["The learned potential PET-MAD, first guess at the structure, which DFT may not use (10 atoms): 10 s on 4 vCPUs (Intel Xeon).", "r²SCAN single point, 5 runs (10 atoms): from 12 s (72 k-points, spin-polarised) to 29 s (704 k-points) on 4 vCPUs (AMD EPYC), summing to 97 s.", "r²SCAN relaxation, 2 runs (10 atoms): 10 s (288 k-points, 6 steps) and 17 s (704 k-points, 4 steps) on 16 vCPUs (AMD EPYC).", "r²SCAN single point with band energies (10 atoms, 350 k-points, bands at 297 k-points): 14 s on 16 vCPUs (AMD EPYC).", "r²SCAN single point with density of states (10 atoms, 225 k-points, 1,800-point k-mesh for the density of states): 11 s on 16 vCPUs (AMD EPYC).", "r²SCAN+SOC single point with density of states (10 atoms, 225 k-points, 1,800-point k-mesh for the density of states): 51 s on 16 vCPUs (AMD EPYC).", "Together these used 35 vCPU-minutes."]}}